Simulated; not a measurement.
{"formula": "Mg4PtAu3", "space_group": "P4/mmm", "property": "orbital make-up of the electronic states", "method": {"name": "r²SCAN, with Löwdin's projections of the states", "program": "our DFT code", "known_error": "In our tests on 61 crystals, our DFT code and VASP agreed within 0.05 eV on a centre and 1 point on a share nine times in ten, but another choice of orbitals often changes a share by 10 to 60% of itself, and typically moves a centre by 0.1 eV, or by 0.3 for an early metal's d and 0.7 for a metal's p."}, "notes": ["Our DFT code projects the states on free atoms' orbitals, made orthogonal by Löwdin's method, and our own script averages over energy, so counts and shares are approximate.", "A shell's centre is the mean energy of the middle 80% of its filled states, over all its element's atoms, and its marks are the means around their 10% and 90% points. Its count includes its share of the bonds, so a formally empty shell has one too.", "Energies are from the Fermi level, and states are counted down to −12 eV. A shell may have gaps between its marks, so its centre is a mean and needn't be a level. Weight in a distant band can pull a mark far out, and the centre too.", "Densities of states are of both spins, and are converged to about 5%, except beside narrow peaks and in dips. Those at the Fermi level are averaged over about 0.1 eV, so beside a steep edge they take in its tail.", "These states are calculated without spin–orbit coupling, which would split Au 5d and Pt 5d."], "caution": "Some of these results are doubtful; see the notes after them.", "values": {"filled_shells": {"Pt 5d": {"electrons_per_atom": 9.4, "centre_eV": -3.24, "lower_mark_eV": -4.8, "upper_mark_eV": -2.0}, "Au 5d": {"electrons_per_atom": 9.8, "centre_eV": -5.09, "lower_mark_eV": -6.1, "upper_mark_eV": -3.9}}, "states_at_the_fermi_level_per_eV_per_atom": 0.27, "mean_states_per_eV_per_atom_in_ranges_from_the_fermi_level": {"−1.5 to 0 eV": 0.28, "−0.3 to 0 eV": 0.28, "0 to 0.3 eV": 0.27, "0 to 1.5 eV": 0.27}, "shares_at_the_fermi_level_percent": {"Pt 5d": 11, "Au 5d": 6, "the rest": 83}, "states_at_the_fermi_level_per_eV_per_atom_of_its_element": {"Pt 5d": 0.25, "Au 5d": 0.044}}, "structure": {"cell": {"a": 3.236, "c": 12.974}, "sites": [["Mg", "2g", 0, 0, 0.1158], ["Mg", "2g", 0, 0, 0.3718], ["Pt", "1c", 0.5, 0.5, 0], ["Au", "1d", 0.5, 0.5, 0.5], ["Au", "2h", 0.5, 0.5, 0.2436]], "relaxed_in": "r²SCAN", "starting_structure": "a calculated one from the Alexandria database"}, "ground_state": {"method": "r²SCAN", "program": "our DFT code", "energy_above_hull_meV_per_atom": 7, "magnetic_order": "none"}, "notes_on_the_results": {"notes": ["Within 1.5 eV of the Fermi level the density of states, per eV and atom and averaged over about 0.1 eV, is highest (0.30) at +1.40 eV. Within 1.5 eV of the Fermi level it is lowest (0.25) at +1.05 eV.", "The rest of the states lies in shells that aren't named, such as most elements' outer s, or in no orbital, as between the atoms. At the Fermi level it is so large that the named shells are a poor description. Most metals' empty p shells aren't projected on, so their neighbours' counts and shares take in part of that weight."]}, "run_times": {"this_property": ["Our DFT code, r²SCAN single point with density of states (8 atoms, 363 k-points, 2,000-point k-mesh for the density of states): 27 s on 4 vCPUs (AMD EPYC)."]}}